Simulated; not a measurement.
{"formula": "ZrCuSi", "space_group": "Pnma", "property": "surface energy and work function", "of": {"face": "(1 0 1)", "termination": "Zr2Si, with Cu at 0.28 Å beneath it as cut"}, "method": {"name": "r²SCAN on a slab", "program": "dft", "known_error": "In our r²SCAN tests, work functions were 0.2 eV too low on average and up to 0.7 (37 faces of 16 crystals), and five elements' mean surface energies within 21% of measurement; compounds' are untested."}, "notes": ["The surface stress is rough: in our test on one face of a metal, it went from 0.8 to 1.9 N/m with the mesh and the thickness.", "The cut breaks 15.7 Zr–Cu (2.95 to 2.99 Å), 15.7 Zr–Si (2.78 to 2.81 Å), 15.7 Zr–Zr (3.35 to 3.45 Å) and 5.2 Cu–Si (2.45 Å) bonds per nm², for the two new faces together.", "The slab is bare and stoichiometric. A learned potential (PET-OMat) chose its cut and starting positions, from which r²SCAN relaxed it. A reconstruction may have been missed, and no other thickness was tried."], "structure": {"cell": {"a": 6.508, "b": 3.928, "c": 7.242}, "sites": [["Zr", "4c", 0.0079, 0.25, 0.196], ["Cu", "4c", 0.1728, 0.25, 0.5775], ["Si", "4c", 0.2807, 0.25, 0.9014]], "relaxed_in": "r²SCAN", "starting_structure": "a calculated one from the Materials Project", "slab": {"atoms": 36, "thickness_A": 14.5, "surface_cell": {"a": 3.93, "b": 9.74, "gamma": 90.0}}}, "values": {"surface_energy_J_per_m2": 2.0, "work_function_eV": 3.46, "tensile_surface_stress_averaged_over_directions_N_per_m": 1.1, "outer_atoms_move_out_from_slab_middle_A": {"Zr": -0.12, "Si": -0.05}}, "ground_state": {"method": "r²SCAN", "program": "dft", "energy_above_hull_meV_per_atom": 0, "magnetic_order": "none"}, "run_times": {"this_property": ["The learned potential PET-OMat, first guess at the structure, which DFT may not use (12 atoms): 12 s on 4 vCPUs (AMD EPYC).", "The learned potential PET-OMat, screening and relaxations of candidate slabs, 4 runs (at most 112 atoms): from 43 s (1 face) to 2.9 min (13 faces) on 16 vCPUs, summing to 5.4 min.", "r²SCAN relaxation in a fixed cell, 3 runs (cell with vacuum): from 34 s (24 atoms, 60 k-points, 5 steps) to 93 s (48 atoms, 30 k-points, 7 steps) on 16 vCPUs (AMD EPYC), summing to 2.9 min.", "r²SCAN single point, 6 runs: from 22 s (12 atoms, 1,134 k-points) to 68 s (48 atoms, 56 k-points, cell with vacuum) on 16 vCPUs (AMD EPYC), summing to 3.9 min.", "Together these used 3.3 vCPU-hours.", "These runs were for 3 cuts of its faces together."]}}